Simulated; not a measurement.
{"formula": "TlSe", "space_group": "I4/mcm", "property": "the gap and the moments in a hybrid functional", "method": {"name": "a hybrid functional, starting from the crystal as relaxed in r²SCAN+rVV10", "program": "dft", "settings": {"hybrid": "r2SCANh"}, "run_in": "r²SCANh", "as_run": ["The DFT code calculated the crystal as relaxed in r²SCAN+rVV10, with no atom moved, in r²SCANh, which has 10% exact exchange at every range, with the rest of exchange and correlation from r²SCAN."], "in_general": "Bands and any moments are made self-consistent in the hybrid from the ground state's magnetic order, with atoms held and without spin–orbit coupling. The less a crystal screens, the more exact exchange it needs. In our tests against 125 nonmagnetic solids' measured gaps, HSE06 was mostly nearer where PBE0 gave under 5 eV, which averaged 0.5 too wide. PBE0 was nearer above. Beyond 6.5 eV both fell short. The DFT code gives the levels and the moments, and our own scripts find the band edges among them.", "caveats": ["Spin–orbit coupling, which is left out, may narrow or close this gap. In our tests on 202 insulators with thallium, pooled over methods from PBE and r²SCAN to hybrids and G₀W₀, it took 0.15 eV off the gap in the median, and up to 1.0."]}, "notes": ["The DFT code calculated the crystal as relaxed in r²SCAN+rVV10, with no atom moved, in r²SCANh, which has 10% exact exchange at every range, with the rest of exchange and correlation from r²SCAN."], "structure": {"cell": {"a": 8.023, "c": 7.027}, "sites": [["Tl", "4a", 0, 0, 0.25], ["Tl", "4b", 0, 0.5, 0.25], ["Se", "8h", 0.1802, 0.6802, 0]], "relaxed_in": "r²SCAN+rVV10", "starting_structure": "a measured one from the Crystallography Open Database"}, "values": {"band_gap_by_r²SCANh_in_eV": 0.58}, "notes_on_the_results": {"notes": ["Band gap (r²SCANh): 0.58 eV, indirect, from the zone-boundary point k = (1, 0, 0) to a point near k = (0.5, 0.5, 0.26). The least direct gap is 1.25 eV, at a point near k = (0, 0, 0.86). Spin–orbit coupling, which is left out, may narrow or close this gap. In our tests on 202 insulators with thallium, pooled over methods from PBE and r²SCAN to hybrids and G₀W₀, it took 0.15 eV off the gap in the median, and up to 1.0. r²SCAN+rVV10's own gap is 0.14 eV, and its least direct gap is 0.81 eV. Here k is in the reciprocal axes of the conventional cell."]}, "run_times": {"this_calculation": ["r²SCANh single point (8 atoms, 4×4×4 k-mesh): 28 s on 16 vCPUs (Intel Xeon).", "r²SCANh single point with band energies, 2 runs (8 atoms, 4×4×4 k-mesh): 60 s (bands at 3 k-points) and 93 s (bands at 9 k-points) on 16 vCPUs.", "Together these used 48 vCPU-minutes."]}}